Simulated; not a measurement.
{"formula": "Ca5Ga6O14", "space_group": "Cmc2_1", "property": "point defect", "of": {"defect": "F on O's site", "site": ["O", "8b", 0.1608, 0.1494, 0.9096]}, "method": {"name": "r²SCAN supercell at one k-point, searched from several starting structures in PBEsol, corrected for its size, and set against HSE06's band edges", "program": "VASP 6.6.1, with our DFT code for the band edges and the permittivity, and pydefect 0.10.1 for the correction", "known_error": "Twenty donors' levels were 0.15 eV from measured ones on average, but the seven deeper than 0.1 eV were 0.4 off and the worst 1.4; formation energies were 0.5 eV off for Schottky and Frenkel pairs, nearly all in halides, and a like calculation of neutral oxygen vacancies was 0.8 eV off."}, "notes": ["The remaining notes are on the crystal's structure and ground state.", "The gap in r²SCAN is typically 20 to 30% too narrow, by our tests."], "caution": "Some of these results are doubtful; see the notes after them.", "values": {"host_band_gap_eV": 4.91, "stable_charges": [1, 0, -1], "transition_levels": [{"charges": "+1/0", "above_valence_band_eV": 4.14, "below_conduction_band_eV": 0.77, "kind": "electron localised at the defect"}, {"charges": "0/-1", "above_valence_band_eV": null, "below_conduction_band_eV": null}], "formation_energy_with_fermi_level_at_valence_band_top_eV": {"+1": -2.73, "0": 1.41, "-1": 6.07}, "formation_energy_with_fermi_level_in_mid_gap_eV": -0.27, "growth_for_these_energies": {"favours_the_defect": "most", "chemical_potentials_from_elements_at_0_K_eV": {"F": -4.96, "O": -3.63}, "in_equilibrium_with": ["elemental Ga", "solid Ca₃Ga₄O₉ from the Materials Project", "solid CaF₂ from the Materials Project"]}, "unpaired_electrons": {"+1": 0, "0": 1, "-1": 0}, "capture_of_a_carrier": {"charge_before": 0, "captures": "hole", "zero_phonon_line_eV": 4.14, "relaxation_energy_eV": 2.08, "mean_phonon_energy_meV": 44, "huang_rhys_factor": 46.9, "classical_barrier_to_nonradiative_capture_eV": 0.51, "emission_peak_if_radiative_eV": 2.06, "emission_width_at_300_K_eV": 0.86}}, "structure": {"cell": {"a": 11.49, "b": 11.269, "c": 10.473}, "sites": [["Ca", "4a", 0, 0.0268, 0], ["Ca", "8b", 0.1427, 0.316, 0.0452], ["Ca", "8b", 0.1586, 0.3999, 0.4974], ["Ga", "4a", 0, 0.1997, 0.3049], ["Ga", "4a", 0, 0.4997, 0.2799], ["Ga", "8b", 0.1437, 0.1453, 0.7371], ["Ga", "8b", 0.244, 0.097, 0.2687], ["O", "4a", 0, 0.1129, 0.6723], ["O", "4a", 0, 0.2005, 0.1314], ["O", "4a", 0, 0.3534, 0.3672], ["O", "4a", 0, 0.4884, 0.1082], ["O", "8b", 0.1253, 0.1245, 0.3794], ["O", "8b", 0.1263, 0.4342, 0.8665], ["O", "8b", 0.1608, 0.1494, 0.9096], ["O", "8b", 0.2138, 0.2781, 0.6626], ["O", "8b", 0.2346, 0.028, 0.654]], "relaxed_in": "r²SCAN", "starting_structure": "a calculated one from the Materials Project"}, "ground_state": {"method": "r²SCAN", "program": "our DFT code", "energy_above_hull_meV_per_atom": 2, "magnetic_order": "none"}, "notes_on_the_results": {"notes": ["Charges from +1 to −1 were calculated, in a supercell of 100 atoms whose images lie 11.3 Å apart. There, at one mean-value k-point, away from Γ, VASP relaxed eleven defect structures with PBEsol, and then, with r²SCAN, the best at each charge that the defect held. A relaxation stops, often at its first step in the second functional, once it is predicted to gain under 4 meV more in the first or 8 meV in the second, and that gain is counted. One that runs out of steps may have up to 50 meV left. The size correction (after Kumagai and Oba) uses a static permittivity of 7.8 to 11.8 by axis. Of three sites it is on the one that is lowest at a charge of +1, by 0.70 and 0.87 eV in PBEsol. Its other charges were started only there, and on another site its levels may differ. Of the nine sites that O has, only three were calculated.", "Aligned by the mean electrostatic potential, HSE06's valence-band top lies 0.76 eV below r²SCAN's, and its conduction-band bottom 0.34 eV above r²SCAN's, whose gap is 3.81 eV with the supercell's settings. Unless it is said below, a deep level stays put while those edges move, so its depth changes by that edge's shift.", "At the level (+1/0) the electron is localised on a single Ga (one with 1 F and 3 O neighbours). Its energy is taken from the orbital that it fills, in the distorted cell with that orbital empty, since r²SCAN would spread it out, and moves with the conduction-band bottom from r²SCAN to HSE06. The level (0/−1) isn't settled, since if the localised electron comes out too deep, it comes out too near the conduction band. The crossing (+1/−1) doesn't depend on that, and lies 4.40 eV above the valence-band top.", "At a charge of +1, it has 1 Ga at 1.92 Å and 2 Ca at 2.44 to 2.53 Å, where O had 1 Ga at 1.82 Å and 3 Ca at 2.34 to 2.49 Å (of which 1 Ca is now 3.04 Å away). At a charge of −1, it has 1 Ga at 2.08 Å and 2 Ca at 2.20 to 2.24 Å, where O had 1 Ga at 1.82 Å and 3 Ca at 2.34 to 2.49 Å (of which 1 Ca is now 4.53 Å away and 1 Ga is now 2.80 Å away), and lies 1.8 Å off the site, and one O atom has moved 0.8 Å away from the defect's site. At a charge of 0 the defect has the localised electron. 44% of its orbital is on one Ga, with 34% in all on three O and 10% on one F nearby. The Ga's 3 bonds to O, of 1.78 to 1.84 Å, lengthen by between 0.07 and 0.10 Å, and its bond to F, of 1.92 Å, lengthens by 0.54 Å.", "These energies put the crystal 2 meV per atom above its competing phases of other formulas, which is within the functional's error, so it is taken as level with them, which narrows the chemical potentials' range or fixes them.", "At a charge of 0 the defect can capture a hole from the valence-band top, which frees 4.14 eV. The atoms then move, by 5.4 amu^½ Å in mass-weighted distance, and give 2.08 eV to phonons, so the emission peaks at 2.06 eV. Of that relaxation, 0.37 eV is the correction for the cell's size, mostly for the ions' polarisation beyond it. The motion and its forces are only those within the cell. By the forces that set off that motion, the phonons' mean energy is 44 meV, and so the Huang–Rhys factor is 47. That makes the band 0.72 eV wide at half its height in the cold, and 0.86 eV at 300 K. The two states' parabolas cross 0.51 eV up, which is the classical barrier to capture without light. Any error in HSE06's gap passes into these energies. Stiff modes rule the phonons' mean energy, so the Huang–Rhys factor is a lower bound. The hole is taken from its band's edge, though by this method it first traps itself in this crystal, by 1.09 eV, which would lower the zero-phonon line by as much. In our tests in GaN, this method's emission peaks were 0.15 to 0.9 eV too low.", "These numbers aren't settled, and are only for information. Counted from the valence-band top, the runs put the level (0/−1) at 4.65 eV.", "F₂ and O₂ are taken as no richer than at 1000 K and 1 bar, and all else is at 0 K. With the Fermi level less than 2.73 eV above the valence-band top its energy is below zero, so it would form until it had pushed the Fermi level back.", "The charge 0 is stable by only 0.26 eV, which is within this method's error, so it may not be stable at all. Only the nearest neighbours are listed, so longer bonds may be left out. HSE06 often makes so wide a gap too narrow, by a few tenths of an eV or, in the widest, by over 2 eV, so levels may lie further from one edge or both than is given, and one just inside the true gap may be missed. The edges' error also passes into the formation energies of charged states, and of those with a shallow or localised carrier."]}, "run_times": {"this_property": ["Our DFT code, r²SCAN single point (50 atoms, 16 k-points): 30 s on 4 vCPUs (AMD EPYC).", "Our DFT code, HSE06 single point with band energies (50 atoms, 8 k-points, bands at 1 k-point): 5.7 min on 16 vCPUs (AMD EPYC).", "Our DFT code, r²SCAN single point with band energies (50 atoms, 32 k-points, bands at 4 k-points): 14 s on 16 vCPUs (AMD EPYC).", "Our DFT code, r²SCAN DFPT Γ-point phonons, permittivity and Born charges with their ground state (50 atoms, 16 k-points, further k-points of its own for the field's response): 5.0 min on 16 vCPUs (AMD EPYC).", "pydefect, finite-size charge corrections, 13 runs: 2 to 3 s each on 4 vCPUs, summing to 29 s.", "Its runs, timed or not, include those on the perfect crystal, and any on an element, but not those behind its hull of competing phases."]}}